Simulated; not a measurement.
{"formula": "Zr2NiPt", "space_group": "Amm2", "property": "plasma frequency and Fermi velocity", "method": {"name": "r²SCAN", "program": "The DFT code and BoltzTraP2 26.3.1", "known_error": "In our tests on 28 metals, its plasma frequencies missed the measured ones by 13% in the median and were mostly too high, most of all in the magnets Fe and FeSn, at 1.7 and 2.6 times the measured."}, "notes": ["BoltzTraP2 interpolated the bands from 1190 irreducible k-points. The sums over the Fermi surface are at 300 K, without spin–orbit coupling. The plasma frequency is Drude's, unscreened. All electrons are taken to have one mean free path λ, which isn't calculated. Correlations that make electrons heavier are left out."], "values": {"plasma_frequency_eV": 3.75, "rms_fermi_velocity_1e5_m_per_s": 4.62, "resistivity_times_mean_free_path_1e-16_ohm_m2": 16.9, "lowest_plasma_frequency_eV": 3.35, "highest_plasma_frequency_eV": 4.35, "resistivity_times_mean_free_path_along_best_axis_1e-16_ohm_m2": 12.4, "resistivity_times_mean_free_path_along_worst_axis_1e-16_ohm_m2": 22.3}, "structure": {"cell": {"a": 4.155, "b": 3.394, "c": 10.197}, "sites": [["Zr", "2a", 0, 0, 0], ["Zr", "2b", 0.5, 0, 0.2821], ["Ni", "2a", 0, 0, 0.7346], ["Pt", "2b", 0.5, 0, 0.5591]], "relaxed_in": "r²SCAN", "starting_structure": "a calculated one from the Open Quantum Materials Database"}, "ground_state": {"method": "r²SCAN", "program": "dft", "energy_above_hull_meV_per_atom": 14, "magnetic_order": "none"}, "notes_on_the_results": {"notes": ["The plasma frequency is 4.35 eV along b, 3.45 along c and 3.35 along a, with a root mean square of 3.75. On their own k-mesh, these sums have 0.45 states per eV and atom at the Fermi level.", "The resistivity times λ is 12.4 × 10⁻¹⁶ Ω m² along b, 19.1 along c and 22.3 along a, with a harmonic mean of 16.9.", "The remaining notes are on the crystal's structure and ground state.", "Another structure of this formula, one from Alexandria in space group P2_1/m, lies 11 meV per atom below the crystal."]}, "run_times": {"this_property": ["r²SCAN single point with band energies, 4 runs (4 atoms, 576 k-points): from 18 s (bands at 320 k-points) to 29 s (bands at 478 k-points) on 4 vCPUs (AMD EPYC), summing to 90 s.", "r²SCAN single point with band energies (4 atoms, 576 k-points, bands at 1,190 k-points): 12 s on 16 vCPUs (AMD EPYC).", "BoltzTraP2, band interpolation and Boltzmann transport, 3 runs (4 atoms, 4 bands): from 4 s (192 irreducible k-points) to 10 s (1,190 irreducible k-points) on 4 vCPUs (AMD EPYC), summing to 19 s.", "Together these used 10 vCPU-minutes."]}}